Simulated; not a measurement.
{"series": "Loss of X from CoX3 as a radical, in the gas", "what_changes": "the ligand X", "about": "These values are gathered from the members' own records, and the series may have further members that aren't given here. A pair of members is compared in the methods that have both. The methods disagree on it if two put it in opposite orders, each by more than any stated margin, and it's otherwise too close to tell if one is within that margin. Signs are counted likewise. A percentage is null where the mean size is within the margin. Agreement between methods doesn't show that they're right.", "quantities": [{"quantity": "the reaction's enthalpy at 298 K, in kJ/mol", "methods_and_checks": ["Single points, in Gaussian bases, on PBE0-D3(BJ) structures, with shared vibrational and spin–orbit terms. CCSD(T) is in a triple-zeta basis, with MP2's correction to quadruple zeta. A member may never have been made. The check that follows covers only the members that are marked as within it. On 30 measured transition metals' bond enthalpies (nearly all to F, Cl or methyl, and none of them to Zr or Hf), ωB97M-V is off by a mean of 18 kJ/mol (4.8%), and passes the marks that were set beforehand."], "members": [{"member": "CoF3 (X = F)", "note": "It's within the check. CCSD(T) is unsure for CoF3, whose T1 diagnostic is 0.041. The DFT code warned of CoF2 in CCSD(T) (reference not lowest), so that method's value is less sure. Its own record has more doubts.", "ωB97M-V": 276.2, "PBE0-D3(BJ)": 286.5, "r²SCAN-D4": 344.6, "ωB97M(2)": 282.0, "CCSD(T)": 294.1}, {"member": "CoCl3 (X = Cl)", "note": "It's within the check. CCSD(T) is unsure for CoCl3, whose T1 diagnostic is 0.059.", "ωB97M-V": 156.4, "PBE0-D3(BJ)": 187.7, "r²SCAN-D4": 244.1, "ωB97M(2)": 188.1, "CCSD(T)": 181.1}, {"member": "CoBr3 (X = Br)", "note": "It's within the check. ωB97M-V's reaction energy is 44 kJ/mol below CCSD(T)'s 161 (both electronic), so the main value is unsure. CCSD(T) is unsure for CoBr3, whose T1 diagnostic is 0.051.", "ωB97M-V": 95.1, "PBE0-D3(BJ)": 138.7, "r²SCAN-D4": 197.0, "ωB97M(2)": 148.6, "CCSD(T)": 139.4}, {"member": "CoI3 (X = I)", "note": "It's within the check. In ωB97M-V, CoI3 is a mixture of spins (⟨S²⟩ is 2.89, against 2.00 for a pure triplet), and its energy isn't corrected for that. The methods disagree on the spin of CoI3: the quintet is lower in PBE0-D3(BJ) and r²SCAN-D4 and ωB97M(2). Every value is for the triplet. CoI2 has a degenerate ground state, whose spin–orbit lowering (about 6 kJ/mol to first order) is treated only roughly, and may be missed in part or wholly. Every method shares that error. Its own record has more doubts.", "ωB97M-V": 69.0, "PBE0-D3(BJ)": 90.9, "r²SCAN-D4": 98.7, "ωB97M(2)": 76.0}, {"member": "Co(OAc)3 (X = OAc, acetato)", "note": "The DFT code warned of Co(OAc)2 in CCSD(T) (reference not lowest), so that method's value is less sure. The DFT code warned of OAc in CCSD(T) (other roots, reference not lowest), so that method's value is less sure.", "ωB97M-V": 220.9, "PBE0-D3(BJ)": 188.6, "r²SCAN-D4": 262.5, "ωB97M(2)": 288.3, "CCSD(T)": 235.0}, {"member": "Co(acac)3 (X = acac, acetylacetonato)", "note": "Without the double hybrid the functionals' values of the reaction energy still span 95 kJ/mol, and no CCSD(T) decides between them.", "ωB97M-V": 177.7, "PBE0-D3(BJ)": 153.3, "r²SCAN-D4": 248.6, "ωB97M(2)": 255.8}, {"member": "Co(tfac)3 (X = tfac, trifluoroacetylacetonato)", "note": "Without the double hybrid the functionals' values of the reaction energy still span 97 kJ/mol, and no CCSD(T) decides between them.", "ωB97M-V": 186.6, "PBE0-D3(BJ)": 162.1, "r²SCAN-D4": 259.1, "ωB97M(2)": 265.4}, {"member": "Co(hfac)3 (X = hfac, hexafluoroacetylacetonato)", "note": "Without the double hybrid the functionals' values of the reaction energy still span 99 kJ/mol, and no CCSD(T) decides between them.", "ωB97M-V": 193.9, "PBE0-D3(BJ)": 171.7, "r²SCAN-D4": 270.3, "ωB97M(2)": 273.7}, {"member": "Co(thd)3 (X = thd, 2,2,6,6-tetramethyl-3,5-heptanedionato)", "note": "Without the double hybrid the functionals' values of the reaction energy still span 90 kJ/mol, and no CCSD(T) decides between them.", "ωB97M-V": 222.1, "PBE0-D3(BJ)": 192.7, "r²SCAN-D4": 282.6, "ωB97M(2)": 298.0}, {"member": "Co(acnac)3 (X = acnac, 4-methylamino-3-penten-2-onato)", "note": "Without the double hybrid the functionals' values of the reaction energy still span 78 kJ/mol, and no CCSD(T) decides between them. The methods disagree on the spin of Co(acnac)2: the doublet is lower in ωB97M(2). Every value is for the quartet. Its own record has more doubts.", "ωB97M-V": 185.2, "PBE0-D3(BJ)": 148.3, "r²SCAN-D4": 226.6, "ωB97M(2)": 271.3}, {"member": "Co(nacnac)3 (X = nacnac, N,N'-dimethyl-2,4-pentanediiminato)", "note": "Without the double hybrid the functionals' values of the reaction energy still span 59 kJ/mol, and no CCSD(T) decides between them. Its own record has more doubts.", "ωB97M-V": 136.7, "PBE0-D3(BJ)": 93.9, "r²SCAN-D4": 153.2, "ωB97M(2)": 230.4}, {"member": "Co(Me-amd)3 (X = Me-amd, N,N'-dimethylacetamidinato)", "note": "Without the double hybrid the functionals' values of the reaction energy still span 61 kJ/mol, and no CCSD(T) decides between them. The methods disagree on the spin of Co(Me-amd)2: the doublet is lower in r²SCAN-D4 and ωB97M(2). Every value is for the quartet. Its own record has more doubts.", "ωB97M-V": 169.1, "PBE0-D3(BJ)": 157.3, "r²SCAN-D4": 218.4, "ωB97M(2)": 262.1}, {"member": "Co(iPr-fmd)3 (X = iPr-fmd, N,N'-diisopropylformamidinato)", "note": "Without the double hybrid the functionals' values of the reaction energy still span 62 kJ/mol, and no CCSD(T) decides between them. Its own record has more doubts.", "ωB97M-V": 163.6, "PBE0-D3(BJ)": 138.1, "r²SCAN-D4": 199.9, "ωB97M(2)": 248.2}, {"member": "Co(iPr-amd)3 (X = iPr-amd, N,N'-diisopropylacetamidinato)", "note": "Without the double hybrid the functionals' values of the reaction energy still span 58 kJ/mol, and no CCSD(T) decides between them. Its own record has more doubts.", "ωB97M-V": 160.6, "PBE0-D3(BJ)": 128.4, "r²SCAN-D4": 186.2, "ωB97M(2)": 240.5}, {"member": "Co(guan)3 (X = guan, N,N'-diisopropyl-2-dimethylamidoguanidinato)", "note": "Without the double hybrid the functionals' values of the reaction energy still span 53 kJ/mol, and no CCSD(T) decides between them. The methods disagree on the spin of Co(guan)2: the doublet is lower in ωB97M(2). Every value is for the quartet. Its own record has more doubts.", "ωB97M-V": 141.0, "PBE0-D3(BJ)": 103.2, "r²SCAN-D4": 156.4, "ωB97M(2)": 215.3}, {"member": "Co(triaz)3 (X = triaz, 1,3-diisopropyltriazenido)", "note": "Without the double hybrid the functionals' values of the reaction energy still span 69 kJ/mol, and no CCSD(T) decides between them. The methods disagree on the spin of Co(triaz)2: the doublet is lower in r²SCAN-D4 and ωB97M(2). Every value is for the quartet. Its own record has more doubts.", "ωB97M-V": 198.2, "PBE0-D3(BJ)": 170.1, "r²SCAN-D4": 239.4, "ωB97M(2)": 295.8}, {"member": "Co(dmae)3 (X = dmae, 2-dimethylaminoethoxo)", "note": "The methods disagree on the spin of Co(dmae)3: the quintet is lower in PBE0-D3(BJ). Every value is for the triplet. ", "ωB97M-V": 152.6, "PBE0-D3(BJ)": 147.0, "r²SCAN-D4": 154.7, "ωB97M(2)": 159.1}, {"member": "Co(dmap)3 (X = dmap, 1-dimethylamino-2-propoxo)", "note": "The methods disagree on the spin of Co(dmap)3: the quintet is lower in PBE0-D3(BJ). Every value is for the triplet. ", "ωB97M-V": 156.3, "PBE0-D3(BJ)": 149.5, "r²SCAN-D4": 156.9, "ωB97M(2)": 163.2}, {"member": "Co(dmamp)3 (X = dmamp, 1-dimethylamino-2-methyl-2-propoxo)", "note": "The methods disagree on the spin of Co(dmamp)3: the triplet is lower in ωB97M(2). Every value is for the quintet.", "ωB97M-V": 145.5, "PBE0-D3(BJ)": 153.1, "r²SCAN-D4": 144.9, "ωB97M(2)": 115.3}, {"member": "Co(mmp)3 (X = mmp, 1-methoxy-2-methyl-2-propoxo)", "note": "The methods disagree on the spin of Co(mmp)3: the triplet is lower in ωB97M(2). Every value is for the quintet. The methods disagree on the spin of Co(mmp)3: the broken-symmetry singlet (a mixture of spins, with ⟨S²⟩ = 0.24 in ωB97M-V) is lower in ωB97M(2). Every value is for the quintet. The methods disagree on the spin of Co(mmp)2: the broken-symmetry doublet (a mixture of spins, with ⟨S²⟩ = 0.89 in ωB97M-V) is lower in r²SCAN-D4 and ωB97M(2). Every value is for the quartet.", "ωB97M-V": 177.1, "PBE0-D3(BJ)": 181.5, "r²SCAN-D4": 219.9, "ωB97M(2)": 197.6}, {"member": "Co(dmp)3 (X = dmp, 3-dimethylaminopropyl)", "note": "The reaction energy by ωB97M(2) lies 70 kJ/mol outside the range of ωB97M-V, PBE0-D3(BJ) and r²SCAN-D4. Either side may be wrong, as where one determinant describes a species badly. The methods disagree on the spin of Co(dmp)3: the triplet is lower in PBE0-D3(BJ). Every value is for the singlet. The methods disagree on the spin of Co(dmp)2: the quartet is lower in PBE0-D3(BJ). Every value is for the doublet.", "ωB97M-V": 117.1, "PBE0-D3(BJ)": 102.5, "r²SCAN-D4": 127.7, "ωB97M(2)": 197.3}], "agreement": {"margin": 4.0, "all methods": {"on_each_member's_sign": {"agree": 21, "disagree": 0}, "on_each_pair's_order": {"agree": 131, "disagree": 60, "too_close_to_tell": 19}}, "PBE0-D3(BJ) against ωB97M-V": {"on_each_member's_sign": {"agree": 21, "disagree": 0}, "on_each_pair's_order": {"agree": 164, "disagree": 28, "too_close_to_tell": 18}, "mean_difference": -12.2, "mean_absolute_difference_as_percent_of_the_mean_size": 14.1, "mean_absolute_difference_in_changes_between_members_as_percent_of_their_mean_size": 54.2}, "r²SCAN-D4 against ωB97M-V": {"on_each_member's_sign": {"agree": 21, "disagree": 0}, "on_each_pair's_order": {"agree": 175, "disagree": 20, "too_close_to_tell": 15}, "mean_difference": 42.4, "mean_absolute_difference_as_percent_of_the_mean_size": 25.5, "mean_absolute_difference_in_changes_between_members_as_percent_of_their_mean_size": 69.4}, "ωB97M(2) against ωB97M-V": {"on_each_member's_sign": {"agree": 21, "disagree": 0}, "on_each_pair's_order": {"agree": 175, "disagree": 24, "too_close_to_tell": 11}, "mean_difference": 55.8, "mean_absolute_difference_as_percent_of_the_mean_size": 35.2, "mean_absolute_difference_in_changes_between_members_as_percent_of_their_mean_size": 83.5}, "CCSD(T) against ωB97M-V": {"on_each_member's_sign": {"agree": 4, "disagree": 0}, "on_each_pair's_order": {"agree": 6, "disagree": 0}, "mean_difference": 25.3, "mean_absolute_difference_as_percent_of_the_mean_size": 13.5, "mean_absolute_difference_in_changes_between_members_as_percent_of_their_mean_size": 16.0}}}, {"quantity": "the length of the bond that breaks, in Å", "methods_and_checks": ["Relaxed in PBE0-D3(BJ), in the DFT code. On 33 measured gas-phase bond lengths, PBE0-D3(BJ) is off by a mean of 0.009 Å (0.5%), and passes the marks that were set beforehand."], "members": [{"member": "CoF3 (X = F)", "PBE0-D3(BJ)": 1.716}, {"member": "CoCl3 (X = Cl)", "PBE0-D3(BJ)": 2.083}, {"member": "CoBr3 (X = Br)", "PBE0-D3(BJ)": 2.223}, {"member": "CoI3 (X = I)", "PBE0-D3(BJ)": 2.548}]}]}